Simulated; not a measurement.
{"formula": "MnPd15Sn4", "space_group": "P4/mmm", "property": "magnetocrystalline anisotropy and orbital moments", "method": {"name": "r²SCAN with spin–orbit coupling, in the projected form, by second variation, summed by tetrahedra", "program": "dft", "known_error": "On 20 ferromagnetic metals in our tests, given their measured structures and orders, it had the measured easy direction for 16 and the anisotropy constant within a factor of two for 10, but another order can reverse its sign. r²SCAN has no unique form for spins that can tilt. On 60 random magnets with small cells, in the DFT code but with smearing, older PAW data and coarser k-meshes, the spin–orbit part in its multicollinear form, which we trust less, differed from the projected form's by a median of 21%, and had the other sign for 6. In the projected form, second variation came within 10% of self-consistent runs for 56 of the 58 of those that had both."}, "notes": ["These values belong to the calculated collinear order, which may well not be the real one, and another order would have others.", "The anisotropy is for 0 K, and includes the dipolar energy. We haven't tested the orbital moments against measurements.", "An element's sites are numbered as they come in the structure.", "The remaining notes are on the crystal's structure and ground state.", "r²SCAN can give a metal moments that are too large, or that the real one lacks, and can choose the wrong order."], "caution": "Some of these results are doubtful; see the notes after them.", "structure": {"cell": {"a": 3.994, "c": 19.81}, "sites": [["Mn", "1a", 0, 0, 0], ["Pd", "1c", 0.5, 0.5, 0], ["Pd", "2e", 0, 0.5, 0.5], ["Pd", "2h", 0.5, 0.5, 0.1975], ["Pd", "2h", 0.5, 0.5, 0.3989], ["Pd", "4i", 0, 0.5, 0.0964], ["Pd", "4i", 0, 0.5, 0.2976], ["Sn", "2g", 0, 0, 0.1956], ["Sn", "2g", 0, 0, 0.3986]], "relaxed_in": "r²SCAN", "starting_structure": "a calculated one from the Alexandria database"}, "values": {"anisotropy_constant_MJ_per_m3": -0.014, "anisotropy_energy_meV_per_magnetic_atom": -0.028, "easy_plane_at_right_angles_to": "c", "direction_is_clear_of_the_k_point_error": false, "spin_magnetisation_T": 0.18, "orbital_moments_μB": {"spins along c": {"Mn": 0.014, "Pd1": 0.013, "Pd5": 0.008}, "spins along a": {"Mn": 0.015, "Pd1": 0.018, "Pd5": 0.005}}}, "ground_state": {"method": "r²SCAN", "program": "dft", "energy_above_hull_meV_per_atom": 9, "magnetic_order": "ferromagnetic", "kind_of_order_is_decided_in_this_method": false}, "notes_on_the_results": {"notes": ["Spin–orbit coupling is added to the collinear state by second variation. In r²SCAN the spin moments within atomic spheres are Mn 4.21, Pd1 0.18, Pd3 0.03, Pd5 0.10 μB.", "The spins come out lying in the plane at right angles to c. Along c they cost 0.028 meV per magnetic atom more, so K = −0.0143 MJ/m³, to within about 0.0348 from the k-points and how they are summed. K is too near its error, so which direction is easier isn't settled.", "In meV per magnetic atom, the energy along a less that along c is made of +0.208 from spin–orbit coupling in second variation with smearing, −0.137 from removing the smearing and −0.099 from the dipolar fields between the atoms (without a sample's shape). Half the change in each element's spin–orbit energy is Mn +0.048, Pd +0.171, Sn −0.021. That splits what two elements cause together equally between them, and would add up to the first part if second order were exact. The shares leave out what removing the smearing adds, so they are at best a rough guide to which element causes the anisotropy.", "Orbital moments are means over a site's atoms, projected on orthogonalised (Löwdin) atomic orbitals, in second variation, and positive where parallel to the atom's spin.", "The anisotropy field 2|K|/M would be 0.201 T, but no field, magnetic hardness or energy product is given as a value, since K's sign isn't settled.", "The dipolar part is summed over the spin density of the run without spin–orbit coupling. It leaves out each atom's field on itself, taking an atom to be all the points that lie nearest to it.", "In its projected form, r²SCAN sees the spin density only along the direction that is being tested, so a tilt of the spins away from that direction has no exchange field.", "The finest k-mesh has 1,296 points. The directions' energies are summed on it by tetrahedra, which have no smearing but converge more slowly with the k-mesh. The density, the spin and orbital moments and the elements' shares have a Gaussian smearing of 0.1 eV. The PAW data and the cutoff, of 528 eV, are the defaults of the DFT code.", "The remaining notes are on the crystal's structure and ground state.", "The magnetic order is undecided, since the lowest states are too close to rank with confidence."]}, "run_times": {"this_property": ["r²SCAN single point (20 atoms, 162 k-points, spin-polarised): 53 s on 8 vCPUs (Intel Xeon).", "NumPy and SciPy, dipolar sum over the spin density: 13 s on 8 vCPUs (Intel Xeon).", "r²SCAN single point with force-theorem magnetic anisotropy, continued from the converged state, 2 runs (20 atoms, 162 k-points, spin-polarised): 2.6 min and 7.7 min (1,296-point k-mesh for the non-self-consistent bands) on 8 vCPUs (Intel Xeon).", "Together these used 91 vCPU-minutes."]}}